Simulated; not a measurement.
{"material": "amorphous Si oxynitride with 50% N", "nominal_atomic_percent": {"N": 30.77, "O": 30.77, "Si": 38.46}, "how_its_cells_were_made": "The learned potential PET-MAD-S 1.6 cooled 6 melts of about 104 atoms (starting temperature 3800 to 4400 K) at 83 to 98 K/ps, with its pressure corrected to DFT's, to 45% of their starting temperature, and then to 300 K in a few ps. VASP, in r²SCAN+rVV10 without spin, then relaxed each glass's atoms and volume at 0 K. Springs kept the hot anions from pairing. So fast a quench leaves more disorder than a real glass has, and the composition may really crystallise or unmix.", "cell": "Number 3 of 6. One cell's values scatter about the glass's.", "atoms_in_the_cell": {"N": 32, "O": 32, "Si": 40}, "structure": {"method": "A learned potential's quench, last relaxed in r²SCAN+rVV10 by our DFT code.", "cubic_cell_side_angstrom": 10.499, "positions_angstrom": {"N": [[4.69, 5.33, 2.89], [1.59, 2.05, 9.11], [9.32, 1.98, 8.77], [8.72, 2.15, 2.87], [0.05, 7.05, 3.22], [4.07, 3.21, 8.83], [5.82, 8.0, 2.48], [3.87, 0.48, 8.88], [0.94, 1.33, 1.97], [7.91, 0.24, 7.87], [2.11, 5.23, 4.53], [3.23, 2.93, 3.16], [1.0, 3.73, 6.56], [2.14, 9.38, 7.82], [8.68, 4.69, 7.14], [3.75, 1.89, 0.79], [0.87, 4.32, 2.43], [5.03, 10.29, 6.79], [0.34, 0.73, 6.59], [9.7, 10.18, 3.66], [9.43, 4.55, 4.32], [2.87, 1.74, 6.55], [7.98, 8.41, 4.27], [5.89, 2.41, 2.36], [1.52, 9.36, 2.86], [7.09, 10.45, 2.69], [0.8, 2.13, 4.3], [4.28, 10.49, 3.01], [10.32, 6.03, 0.49], [0.57, 8.62, 5.6], [10.3, 8.08, 8.54], [0.74, 6.12, 6.88]], "O": [[9.2, 8.14, 0.61], [5.47, 10.28, 0.69], [6.79, 6.42, 4.7], [10.34, 3.21, 0.46], [4.27, 6.18, 9.21], [3.44, 5.43, 6.9], [5.1, 1.64, 4.94], [2.93, 9.96, 0.81], [0.14, 4.39, 8.97], [6.75, 4.29, 9.1], [6.15, 6.0, 7.34], [6.09, 2.98, 6.98], [2.3, 4.38, 0.26], [7.21, 3.57, 4.77], [7.42, 0.22, 5.38], [8.13, 6.6, 2.27], [3.7, 7.13, 1.14], [7.33, 4.4, 2.17], [8.92, 7.13, 6.39], [0.66, 9.8, 10.45], [6.84, 8.49, 6.74], [4.59, 4.14, 5.13], [2.06, 7.62, 9.8], [8.95, 2.29, 6.06], [8.22, 6.46, 9.13], [3.56, 7.86, 3.7], [4.42, 8.69, 9.5], [4.21, 7.9, 7.17], [4.96, 4.25, 0.56], [2.8, 10.12, 5.18], [6.36, 1.82, 9.28], [7.99, 1.14, 0.47]], "Si": [[9.29, 1.18, 7.24], [5.74, 3.11, 8.58], [3.63, 7.39, 10.07], [3.58, 4.47, 3.9], [7.56, 7.55, 5.67], [7.88, 1.25, 9.34], [5.66, 9.7, 2.2], [1.2, 8.86, 9.19], [9.61, 6.98, 1.73], [8.64, 3.82, 5.71], [0.5, 5.37, 3.71], [0.17, 2.74, 9.44], [0.71, 4.57, 0.73], [5.71, 4.13, 1.97], [8.3, 3.74, 3.28], [10.41, 7.57, 6.85], [2.01, 5.17, 6.24], [7.15, 7.3, 3.31], [4.05, 0.37, 0.03], [3.62, 3.44, 10.48], [3.06, 9.41, 3.58], [5.71, 3.06, 5.43], [10.22, 1.25, 3.25], [1.22, 2.14, 5.98], [4.06, 0.76, 5.83], [1.44, 10.31, 1.33], [9.53, 7.15, 9.81], [6.74, 10.11, 6.75], [1.55, 2.74, 2.85], [10.41, 4.73, 7.45], [7.38, 1.46, 1.96], [4.55, 6.4, 7.62], [8.03, 10.04, 4.03], [3.98, 9.4, 8.03], [0.24, 8.73, 3.87], [7.45, 5.4, 8.18], [4.42, 7.01, 2.56], [3.01, 1.87, 8.34], [1.41, 9.89, 6.39], [4.28, 1.73, 2.42]]}}, "density": {"method": "The volume that VASP's r²SCAN+rVV10 gave after the learned potential's quench.", "known_error": "It was 4% from the measured density (root mean square) in 45 oxide glasses and dense films.", "g_per_cm3": 2.99}, "thermal_conductivity": {"method": "Calculated by the harmonic theory of Allen and Feldman, in r²SCAN+rVV10 without spin, by our plane-wave PAW DFT code. That relaxed the cell's atoms again at its volume, to 0.003 eV/Å, and found its force constants by perturbation theory, at 500 eV and Γ. They were interpolated to 4×4×4 wavevectors, with the long-ranged forces of the Born charges. A mode's diffusivity sums its couplings to the others by the heat flux, and we gave that sum's delta function a Gaussian's standard deviation of 1.7 meV, which is four spacings of the lower half of the modes. The modes have Bose–Einstein statistics, and the structure is frozen at every temperature. Anharmonicity, the long free paths of sound waves, any electrons' heat and a film's interfaces are left out.", "known_error": "It usually reads low, and it failed its check on films. For about 55 bulk oxide glasses at room temperature, it gave a median 0.8 of the measured value, and 0.65 to 1.1 for eight in ten. About a quarter of those were measured as diffusivities, which we multiplied by our own heat capacities. For 19 oxide and nitride films the median was 0.8 too, but that range was 0.5 to 1.6, and it predicted the changes between one laboratory's films no better than assuming none. In–Zn and In–Ga–Zn oxides read 0.45 to 0.75, and no oxide of Hf or Zr could be checked. Other temperatures are nearly unchecked, and the cold values can be much lower still, as Si₃N₄'s was at 100 K.", "cautions": ["Some of these results are doubtful; see the notes after them."], "at_300_k_w_per_m_k": 1.32, "along_x_y_and_z_at_300_k_w_per_m_k": [1.45, 1.16, 1.35], "by_temperature_w_per_m_k": {"100 K": 0.491, "150 K": 0.79, "200 K": 1.02, "250 K": 1.19, "300 K": 1.32, "400 K": 1.5, "500 K": 1.61, "600 K": 1.68}, "notes_on_the_results": {"cautions": ["In this cell, halving or doubling the Gaussian changes the value at 100 K by 13%."]}}, "dielectric_response": {"method": "Perturbation theory in r²SCAN+rVV10 by our DFT code, on a shifted 2×2×2 mesh, with the ions' part from the harmonic modes at Γ. One soft mode can dominate that part in a cell.", "known_error": "These weren't themselves checked against measurements. In 356 oxide cells both constants were a median 2% above those of a method in VASP, whose static constant erred by about 25% against measured oxides. That one was 1.6 to 1.8 times too high for five of nine films with much La or Zr, and only 0.4 to 0.6 of the four highest measured constants, those of Nb₂O₅, SrTa₂O₆, LaLuO₃ and a bismuth borate.", "electronic_dielectric_constant": 3.35, "static_dielectric_constant": 7.02, "mean_born_charges_e": {"N": -2.28, "O": -1.88, "Si": 3.33}}, "run_times": ["r²SCAN+rVV10 relaxation, perturbation theory with a field and Allen–Feldman sums in our DFT code (104 atoms): 341 s on 16 vCPUs (AMD EPYC)."]}